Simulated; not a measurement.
{"formula": "NaMnGeF5", "space_group": "C2/c", "property": "Bader charges", "method": {"name": "r²SCAN+U (U = 1.7 eV on Mn), with Bader's analysis of the density", "program": "our DFT code", "known_error": "In our tests on over 100 crystals, our DFT code's and VASP's mean charges of an element differed by 0.01 e in the median, and by about 0.3 e at most, in perchlorates, where our DFT code's match a calculation with all the electrons."}, "notes": ["Sites are numbered by element in the order of the structure's list, and are given only where an element's atoms differ by 0.05 e or more.", "A Bader charge is not an oxidation state: in a salt it's usually smaller, and in an alloy it also counts how the atoms share the space.", "Our own script averages the atoms' charges, and gives any maximum of the density on a bond between two like atoms of a non-metal or metalloid to those atoms.", "The remaining notes are on the crystal's structure and ground state.", "In our tests on five chlorides and bromides, the gap in r²SCAN with a U was up to 1.5 eV too narrow. We have tested no fluoride, whose gap may be several eV too narrow.", "r²SCAN+U can choose the wrong magnetic order, or give one to a crystal that really has none."], "values": {"mean_charges_e": {"Na": 0.91, "Mn": 1.65, "Ge": 1.53, "F": -0.82}, "charges_of_unlike_sites_e": {"F1": -0.85, "F2": -0.79, "F3": -0.83}, "mean_basin_volumes_Å3": {"Na": 8.9, "Mn": 10.2, "Ge": 17.2, "F": 16.7}}, "structure": {"cell": {"a": 7.931, "b": 8.619, "c": 7.951, "beta": 115.96}, "sites": [["Na", "4e", 0, 0.0568, 0.25], ["Mn", "4c", 0.25, 0.25, 0], ["Ge", "4e", 0, 0.4567, 0.25], ["F", "4e", 0, 0.7917, 0.25], ["F", "8f", 0.0768, 0.2912, 0.1415], ["F", "8f", 0.2217, 0.0045, 0.0309]], "relaxed_in": "r²SCAN+U (U = 1.7 eV on Mn)", "starting_structure": "a calculated one from the Alexandria database"}, "ground_state": {"method": "r²SCAN+U", "program": "our DFT code", "energy_above_hull_meV_per_atom": 172, "magnetic_order": "antiferromagnetic"}, "run_times": {"this_property": ["Our DFT code, r²SCAN+U single point with Bader charges (16 atoms, 144 k-points, spin-polarised): 30 s on 16 vCPUs (AMD EPYC)."]}}